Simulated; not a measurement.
{"formula": "CsBaCuF6", "space_group": "C2/m", "property": "electric field gradients and quadrupole couplings", "method": {"name": "r²SCAN", "program": "dft", "known_error": "In our tests on 74 crystals, none a known magnet or with a U, 83 quadrupole couplings lay typically 10% from the measured ones, but small ones can be far off, and in four salts with nearly degenerate d orbitals Fe's Mössbauer splittings were mostly 1.6 to 3 times too large."}, "notes": ["The gradients are for atoms at rest. Vzz is the tensor's principal value of largest size. A coupling is the size of eQVzz/h, for the isotope's tabulated quadrupole moment Q (Stone, IAEA, INDC(NDS)-0833, 2021). A site's number counts its element's sites in the structure's order.", "The gradients are those of the magnetic state, whose order, uneven filling of the orbitals or slight distortion can give a site a gradient or an asymmetry that the structure's symmetry forbids. Where it makes a site's atoms differ, the largest is given. An NQR line leaves out the hyperfine field of that order, which would split it.", "The remaining notes are on the crystal's structure and ground state.", "r²SCAN can choose the wrong magnetic order, or give one to a crystal that really has none."], "caution": "The crystal's structure or ground state is in some doubt; see the notes after the results.", "values": {"sites": {"Cs": {"Vzz_1e21_V_per_m2": -10.4, "asymmetry": 0.12, "isotope": "133Cs", "quadrupole_coupling_size_MHz": 0.866, "highest_NQR_line_MHz": 0.185}, "Ba": {"Vzz_1e21_V_per_m2": -15.3, "asymmetry": 0.43, "isotope": "137Ba", "quadrupole_coupling_size_MHz": 87.2, "highest_NQR_line_MHz": 44.9}, "Cu1": {"Vzz_1e21_V_per_m2": 2.31, "asymmetry": 0.12, "Vzz_axis": "towards a neighbouring F", "isotope": "63Cu", "quadrupole_coupling_size_MHz": 12.3, "highest_NQR_line_MHz": 6.17}, "Cu2": {"Vzz_1e21_V_per_m2": -28.4, "asymmetry": 0.0, "Vzz_axis": "at 90° to its shortest bond (to F)", "isotope": "63Cu", "quadrupole_coupling_size_MHz": 151, "highest_NQR_line_MHz": 75.6}, "F1": {"Vzz_1e21_V_per_m2": 11.1, "asymmetry": 0.09}, "F2": {"Vzz_1e21_V_per_m2": 1.0, "asymmetry": 0.18}, "F3": {"Vzz_1e21_V_per_m2": 20.1, "asymmetry": 0.11}, "F4": {"Vzz_1e21_V_per_m2": 12.7, "asymmetry": 0.08}}}, "structure": {"cell": {"a": 12.484, "b": 8.324, "c": 7.999, "beta": 125.43}, "sites": [["Cs", "4i", 0.3384, 0, 0.5555], ["Ba", "4e", 0.25, 0.25, 0], ["Cu", "2a", 0, 0, 0], ["Cu", "2c", 0, 0, 0.5], ["F", "4i", 0.0706, 0, 0.8428], ["F", "4i", 0.3809, 0, 0.1772], ["F", "8j", 0.1224, 0.1502, 0.592], ["F", "8j", 0.1231, 0.1635, 0.1656]], "relaxed_in": "r²SCAN", "starting_structure": "a calculated one from the Alexandria database"}, "ground_state": {"method": "r²SCAN", "program": "dft", "energy_above_hull_meV_per_atom": 49, "magnetic_order": "antiferromagnetic", "kind_of_order_is_decided_in_this_method": false}, "notes_on_the_results": {"notes": ["By Löwdin's projections, Cu1's d orbitals hold 8.79 electrons, and dxy + dx²−y² − (dxz + dyz)/2 − dz² is +0.02, with z along the axis of Vzz; Cu2's d orbitals hold 8.95 electrons, and dxy + dx²−y² − (dxz + dyz)/2 − dz² is −0.92, with z along the axis of Vzz. These counts move charge from anions to cations, so they compare only between sites with like neighbours, and to about 0.03 electron. A positive imbalance makes Vzz more positive, but uneven p orbitals, which aren't counted, often outweigh it.", "The remaining notes are on the crystal's structure and ground state.", "The magnetic order is undecided, since the lowest states are too close to rank with confidence. The spins lie 7.5 Å or more apart and hardly couple, so they would be paramagnetic at all but the lowest temperatures.", "The gap depends on the order: in r²SCAN and on the same k-points, another state, with a net moment of 1.0 μB per formula unit, has a gap that is 0.13 eV narrower.", "Without a U, the gap in r²SCAN of a compound with moments on an open d shell can be several times too narrow."]}, "run_times": {"this_property": ["r²SCAN single point with electric field gradients (36 atoms, 64 k-points, spin-polarised): 65 s on 16 vCPUs (Intel Xeon).", "r²SCAN single point (36 atoms, 64 k-points, spin-polarised): 1.9 min on 16 vCPUs (Intel Xeon).", "Together these used 48 vCPU-minutes."]}}